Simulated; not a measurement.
{"formula": "K3Fe(PO4)2", "space_group": "P-3m1", "property": "effective masses", "method": {"name": "r²SCAN+U without spin–orbit coupling or phonons, as the bare bands' conductivity masses, averaged over each edge's carriers at 300 K", "program": "The DFT code and BoltzTraP2 26.3.1"}, "notes": ["A carrier's mass is the harmonic mean over directions.", "The distance to the next band is the least at one k-point, among the states within 0.1 eV of the edge.", "The masses are averaged over magnetic domains.", "The moments are held in their order, which a real crystal may have lost at 300 K. Another order, even of nearly the same energy, can halve or double a heavy mass.", "Values are capped at 50 mₑ. A heavier mass is only rough, and the interpolation's noise can make it far too light.", "These masses can depend strongly on the U, and with the same U two codes differed by a quarter in one of our tests. Real carriers in such a crystal may hop as small polarons, which are left out.", "The remaining notes are on the crystal's structure and ground state.", "In our tests on oxides, the gap in r²SCAN with a U missed measured ones by 0.5 eV on average, and was about as often too wide as too narrow.", "r²SCAN+U can choose the wrong magnetic order, or give one to a crystal that really has none."], "caution": "Some of these results are doubtful; see the notes after them.", "structure": {"cell": {"a": 5.388, "c": 7.499}, "sites": [["K", "1a", 0, 0, 0], ["K", "2d", "1/3", "2/3", 0.2702], ["Fe", "1b", 0, 0, 0.5], ["P", "2d", "1/3", "2/3", 0.726], ["O", "2d", "1/3", "2/3", 0.9269], ["O", "6i", 0.1768, 0.8232, 0.6556]], "relaxed_in": "r²SCAN+U (U = 2.5 eV on Fe)", "starting_structure": "a calculated one, made by putting other elements into a structure from the Materials Project or the Crystallography Open Database and relaxing it with the learned potential PET-OMat"}, "values": {"electron_mass_mₑ": 4.9, "electron_masses_by_direction_mₑ": {"in the ab plane": 3.3, "along c": "over 50"}, "electron_density_of_states_mass_mₑ": 9.3, "effective_density_of_conduction_states_at_300_K_per_cm3": 7.1e+20, "distance_to_the_next_conduction_band_of_its_spin_eV": 0.07, "hole_mass_mₑ": 3.6, "hole_masses_by_direction_mₑ": {"in the ab plane": 4.5, "along c": 2.6}, "hole_density_of_states_mass_mₑ": 6.6, "effective_density_of_valence_states_at_300_K_per_cm3": 4.3e+20, "distance_to_the_next_valence_band_of_its_spin_eV": 0.0}, "ground_state": {"method": "r²SCAN+U", "program": "dft", "energy_above_hull_meV_per_atom": 11, "magnetic_order": "antiferromagnetic"}, "notes_on_the_results": {"notes": ["Electrons: 3.29 mₑ in the ab plane and 2400 along c, with a harmonic mean of 4.94. Their density-of-states mass, with all bands and valleys, is 9.29 mₑ. At the edge's own wavevector, the next band of its spin lies 0.13 eV higher. Among the states within 0.1 eV of the edge, that vertical distance falls to about 0.07 eV.", "The magnetic cell is twice as large as the crystal's primitive cell. That folds the bands, so the next band can be the same one, brought from another wavevector.", "The remaining notes are on the crystal's structure and ground state.", "The crystal lies 11 meV per atom above another structure of this formula, one built by analogy with a form of Na₃FeP₂O₈, in space group C2/c."], "on_the_method": {"known_error": "We have no test on magnets or on bands as narrow as its electrons' and holes', whose masses depend strongly on the functional and the U, and whose real carriers often hop as small polarons."}}, "run_times": {"this_property": ["r²SCAN+U single point with band energies, 5 runs (28 atoms, 144 k-points, spin-polarised): from 35 s (bands at 40 k-points) to 2.2 min (bands at 320 k-points) on 16 vCPUs (Intel Xeon), summing to 8.9 min.", "BoltzTraP2, band interpolation and Boltzmann transport (28 atoms, 22 bands, 550 irreducible k-points): 9 s on 4 vCPUs (Intel Xeon).", "Together these used 2.4 vCPU-hours."]}}